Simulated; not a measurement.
{"formula": "Sr2PtRuO6", "space_group": "C2/m", "property": "magnetic moments under pressure", "method": {"name": "r²SCAN, from cells of slightly less and more volume with the shape and atoms relaxed, at 0 K", "program": "dft", "known_error": "In our tests of r²SCAN on three strongly magnetic metals, the net moment's fall with pressure was within 12% of the measured one in two of them, but three times too small in YFe₂, and in 29 crystals whose d ln m/d ln V was 1 or more, another meta-GGA found no magnetic order in half, and typically differed by a factor of two in the rest."}, "notes": ["The values leave out spin–orbit coupling.", "The remaining notes are on the crystal's structure and ground state.", "Without a U, r²SCAN can turn an insulating oxide or halide with moments into a metal.", "The magnetic orders were compared without spin–orbit coupling, which is strong on Ru, and can change which is lowest.", "r²SCAN can give a metal moments that are too large, or that the real one lacks, and can choose the wrong order."], "caution": "The crystal's structure or ground state is in some doubt; see the notes after the results.", "values": {"log_moment_slope_with_log_volume": 0.65, "hydrostatic_bulk_modulus_GPa": 124}, "structure": {"cell": {"a": 10.792, "b": 5.365, "c": 4.941, "beta": 108.81}, "sites": [["Sr", "4i", 0.2308, 0, 0.7129], ["Pt", "2a", 0, 0, 0], ["Ru", "2d", 0, 0.5, 0.5], ["O", "4i", 0.3267, 0, 0.2339], ["O", "8j", 0.0708, 0.2475, 0.2984]], "relaxed_in": "r²SCAN", "starting_structure": "a calculated one from the Alexandria database"}, "ground_state": {"method": "r²SCAN", "program": "dft", "energy_above_hull_meV_per_atom": 57, "magnetic_order": "ferrimagnetic", "kind_of_order_is_decided_in_this_method": false}, "notes_on_the_results": {"notes": ["With 2% less and more volume (steps of 0.02 in ln V), and the shape and atoms relaxed, in the same magnetic order, the pressure changes by +2.59 and −2.36 GPa, which is a bulk modulus of 124 GPa. Each 1% of volume changes a by 0.54%, b by 0.22% and c by 0.35%, and the angles too.", "The integral of the spin density's size, which is 0.32 μB per atom, changes by −1.32% when squeezed and by +1.26% when stretched, so d ln m/d ln V is 0.65. The net moment doesn't change.", "The remaining notes are on the crystal's structure and ground state.", "The magnetic order is undecided, since the lowest states are too close to rank with confidence."]}, "run_times": {"this_property": ["r²SCAN relaxation in a fixed cell, 9 runs (10 atoms, 675 k-points, spin-polarised): from 20 s (1 step) to 45 s (5 steps) on 16 vCPUs (AMD EPYC), summing to 4.5 min."]}}